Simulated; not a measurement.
{"formula": "CdGaF5·7H2O", "space_group": "P-1", "property": "refractive index and optical absorption", "method": {"name": "r²SCAN+rVV10 by independent particles, moved to HSE06's gap, without excitons, local fields, phonons or spin–orbit coupling", "program": "dft", "known_error": "In our tests on three crystals of molecules or rare-gas atoms the refractive index was 6 to 9% too high, partly because their relaxed cells are denser than the measured ones."}, "notes": ["The onsets rest on HSE06's gap, which is too narrow in such crystals, and leave out excitons, which lower a real edge and so take back much of that error, or reverse it. In our two tests, that gap lay 0.3 and 0.4 eV above the measured edge of absorption.", "The remaining notes are on the crystal's structure and ground state.", "In a crystal of molecules, the gap in r²SCAN+rVV10 was typically 35 to 45% narrower than by G₀W₀ in our tests."], "structure": {"cell": {"a": 5.809, "b": 9.279, "c": 9.827, "alpha": 106.4, "beta": 101.6, "gamma": 95.22}, "sites": [["Cd", "2i", 0.0857, 0.3236, 0.254], ["Ga", "2i", 0.4504, 0.1785, 0.7543], ["O", "2i", 0.0222, 0.7562, 0.5613], ["O", "2i", 0.1216, 0.9012, 0.894], ["O", "2i", 0.1529, 0.392, 0.0621], ["O", "2i", 0.2686, 0.5392, 0.4352], ["O", "2i", 0.2761, 0.5885, 0.7947], ["O", "2i", 0.2641, 0.8266, 0.3286], ["O", "2i", 0.4319, 0.23, 0.2961], ["H", "2i", 0.1155, 0.8572, 0.5839], ["H", "2i", 0.1218, 0.2524, 0.5148], ["H", "2i", 0.1085, 0.8294, 0.2677], ["H", "2i", 0.137, 0.9963, 0.8709], ["H", "2i", 0.1779, 0.316, 0.977], ["H", "2i", 0.1813, 0.6213, 0.4741], ["H", "2i", 0.2433, 0.4899, 0.071], ["H", "2i", 0.2402, 0.9166, 0.9852], ["H", "2i", 0.2878, 0.9067, 0.423], ["H", "2i", 0.2985, 0.4837, 0.7484], ["H", "2i", 0.3306, 0.6103, 0.9009], ["H", "2i", 0.412, 0.5907, 0.422], ["H", "2i", 0.4287, 0.1241, 0.2381], ["H", "2i", 0.4538, 0.7089, 0.7347], ["F", "2i", 0.1635, 0.1699, 0.8222], ["F", "2i", 0.289, 0.0159, 0.5869], ["F", "2i", 0.3524, 0.3175, 0.6525], ["F", "2i", 0.4077, 0.6523, 0.0829], ["F", "2i", 0.4345, 0.9509, 0.1419]], "relaxed_in": "r²SCAN+rVV10", "starting_structure": "a measured one from the Crystallography Open Database"}, "values": {"refractive_index_at_long_wavelengths": 1.45, "electronic_permittivity": 2.1, "refractive_index_at_589_nm": 1.46, "refractive_index_at_589_nm_by_polarisation": {"at 11° from a": 1.45, "at 33° from c": 1.45, "at 52° from b": 1.47}, "birefringence_at_long_wavelengths": 0.025, "birefringence_at_589_nm": 0.025, "abbe_number": 89, "onset_of_direct_absorption_at_1_per_μm_eV": 6.9, "onset_above_band_gap_eV": 0.26, "onset_of_direct_absorption_at_10_per_μm_eV": 8.57, "direct_absorption_at_589_nm_per_μm": 0, "efficiency_of_an_ideal_solar_cell_0.5_μm_thick_by_direct_absorption_percent": 0.0}, "measured": ["Measured on CdGaF5(H2O)7 (phase not stated): refractive index 1.45 (at 589 nm)."], "ground_state": {"method": "r²SCAN+rVV10", "program": "dft", "energy_above_hull_meV_per_atom": 0, "magnetic_order": "none"}, "notes_on_the_results": {"notes": ["Every transition is moved up by 1.44 eV, which makes the least direct gap 6.64 eV, as in HSE06. That is also its band gap.", "The transition across r²SCAN+rVV10's least direct gap, at Γ, is weak: its Kane energy 2|p|²/m is 0.41 eV, as a mean over polarisations. The first transition at that point whose mean Kane energy is 1 eV or more lies 1.83 eV higher.", "Some polarisation reaches 1 per μm at 6.70 eV, and at 7.85 eV all of them do, a spread of 1.15 eV. The first polarisation lies at 25° from a and the last nearly perpendicular to the ac plane, 82° apart.", "Up to 14 eV, the mean ε₂, smoothed by 0.1 eV, has a peak of 1.2 at 10.9 eV."]}, "run_times": {"this_property": ["HSE06 single point with band energies (56 atoms, 12 k-points, bands at 5 k-points): 35 s on 16 vCPUs (Intel Xeon).", "r²SCAN+rVV10 single point with independent-particle optics (56 atoms, 45 k-points, 250 bands, k·p interpolation between the k-points): 71 s on 16 vCPUs (Intel Xeon).", "r²SCAN+rVV10 single point with independent-particle optics (56 atoms, 45 k-points, 1 k-point for the optics, 87 empty bands): 19 s on 16 vCPUs (AMD EPYC).", "Together these used 33 vCPU-minutes."]}}